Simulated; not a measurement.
{"formula": "Li3PaV2Te6", "space_group": "C2/m", "property": "band gap", "method": {"name": "HSE06, without phonons or spin–orbit coupling, but for the values that name the coupling", "program": "dft", "known_error": "In our tests on 44 magnetic insulators of 3d metals, HSE06 missed the measured gap, mostly an edge of absorption, by 0.7 eV on average, and was usually too wide."}, "notes": ["HSE06's band edges were sought on its k-mesh, at points where the ground state's bands lie at or near their edges, and where its own levels pointed to a narrower gap. So a place that symmetry doesn't fix is usually taken from those bands, and is only rough.", "HSE06 can open a false gap in a magnetic chalcogenide, pnictide or intermetallic compound of V, Cr, Fe, Co or Ni that is really a metal, or make a real gap far too wide: in one of our tests three times the measured one.", "That is with the moments along c, and is only an estimate, since a magnet's band edges may be other states in the two methods.", "Coordinates of k are in the reciprocal axes of the conventional cell.", "The remaining notes are on the crystal's structure and ground state.", "Few compounds of Pa have been made, so a missing competing phase is likelier than usual.", "r²SCAN+rVV10 can choose the wrong magnetic order, or give one to a crystal that really has none."], "structure": {"cell": {"a": 7.033, "b": 12.168, "c": 7.429, "beta": 108.36}, "sites": [["Li", "2a", 0, 0, 0], ["Li", "4g", 0, 0.34, 0], ["Pa", "2d", 0, 0.5, 0.5], ["V", "4h", 0, 0.1672, 0.5], ["Te", "4i", 0.231, 0, 0.7425], ["Te", "8j", 0.2445, 0.1746, 0.2567]], "relaxed_in": "r²SCAN+rVV10", "starting_structure": "a calculated one from the Alexandria database"}, "values": {"band_gap_eV": 1.91, "gap_type": "indirect", "valence_top_at": "near k = (0, 0.67, 0)", "conduction_bottom_at": "zone-boundary point k = (0, 1, 0.5)", "least_direct_gap_eV": 2.0, "least_direct_gap_at": "zone-boundary point k = (0, 1, 0)", "band_gap_with_spin_orbit_eV": 1.76}, "ground_state": {"method": "r²SCAN+rVV10", "program": "dft", "energy_above_hull_meV_per_atom": 0, "band_gap_eV": 0.96, "band_gap_with_spin_orbit_eV": 0.81, "magnetic_order": "antiferromagnetic", "kind_of_order_is_decided_in_this_method": false}, "notes_on_the_results": {"notes": ["The gap with spin–orbit coupling is HSE06's, less the 0.15 eV that the coupling takes from the gap in r²SCAN+rVV10 on this structure."]}, "run_times": {"this_property": ["HSE06 single point with band energies (12 atoms, 3×3×3 k-mesh, bands at 9 k-points, spin-polarised): 8.0 min on 16 vCPUs (Intel Xeon)."]}}